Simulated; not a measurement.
{"formula": "CsAgBiBr6", "space_group": "C2", "property": "orbital make-up of the electronic states", "method": {"name": "r²SCAN+rVV10, with Löwdin's projections of the states", "program": "our DFT code", "known_error": "In our tests on 61 crystals, our DFT code and VASP agreed within 0.05 eV on a centre and 1 point on a share nine times in ten, but another choice of orbitals often changes a share by 10 to 60% of itself, and typically moves a centre by 0.1 eV, or by 0.3 for an early metal's d and 0.7 for a metal's p."}, "notes": ["Our DFT code projects the states on free atoms' orbitals, made orthogonal by Löwdin's method, and our own script averages over energy, so counts and shares are approximate.", "A shell's centre is the mean energy of the middle 80% of its filled states, over all its element's atoms, and its marks are the means around their 10% and 90% points. Its count includes its share of the bonds, so a formally empty shell has one too.", "Energies are from the valence-band top, and states are counted down to −12 eV, or −17 for Cs 5p, Bi 6s, Bi 6p and Br 4p. A shell may have gaps between its marks, so its centre is a mean and needn't be a level. Weight in a distant band can pull a mark far out, and the centre too.", "The shares of the highest filled and the lowest empty state are means over any states that are degenerate with them. Those within 0.3 eV can differ, since a flatter band nearby can outweigh that state.", "The rest of the states lies in shells that aren't named, such as most elements' outer s, or in no orbital, as between the atoms. Most metals' empty p shells aren't projected on, so their neighbours' counts and shares take in part of that weight.", "The empty d shell of Cs isn't projected on, so the other atoms' shares take in part of that weight.", "These states are calculated without spin–orbit coupling, which would split Bi 6p, Br 4p and Cs 5p.", "The remaining notes are on the crystal's structure and ground state.", "Without a U, the gap in r²SCAN+rVV10 of a compound with moments on an open d shell can be several times too narrow.", "r²SCAN+rVV10 can choose the wrong magnetic order, or give one to a crystal that really has none."], "values": {"filled_shells": {"Cs 5p": {"electrons_per_atom": 6.0, "centre_eV": -6.95, "lower_mark_eV": -7.0, "upper_mark_eV": -6.8}, "Ag 4d": {"electrons_per_atom": 9.6, "centre_eV": -3.25, "lower_mark_eV": -4.3, "upper_mark_eV": -1.3}, "Bi 6s": {"electrons_per_atom": 2.0, "centre_eV": -9.43, "lower_mark_eV": -12.7, "upper_mark_eV": -2.8}, "Bi 6p": {"electrons_per_atom": 2.0, "centre_eV": null, "lower_mark_eV": null, "upper_mark_eV": -2.4}, "Br 4p": {"electrons_per_atom": 5.4, "centre_eV": -1.64, "lower_mark_eV": -3.6, "upper_mark_eV": -0.5}}, "shares_within_0.3_eV_of_the_valence_band_top_percent": {"Br 4p": 77, "Ag 4d": 19, "Bi 6s": 2, "the rest": 2}, "shares_within_0.3_eV_of_the_conduction_band_bottom_percent": {"Br 4p": 68, "Ag 4d": 29, "Bi 6p": 1, "the rest": 2}, "shares_of_the_highest_filled_state_percent": {"Br 4p": 76, "Ag 4d": 22, "the rest": 1}, "shares_of_the_lowest_empty_state_percent": {"Br 4p": 67, "Ag 4d": 29, "Bi 6p": 1, "the rest": 3}}, "structure": {"cell": {"a": 7.554, "b": 12.047, "c": 7.843, "beta": 94.76}, "sites": [["Cs", "2a", 0, 0, 0], ["Ag", "2b", 0, 0.3124, 0.5], ["Bi", "2b", 0, 0.657, 0.5], ["Br", "4c", 0.1185, 0.465, 0.7141], ["Br", "4c", 0.1866, 0.793, 0.7373], ["Br", "4c", 0.1828, 0.1625, 0.682]], "relaxed_in": "r²SCAN+rVV10", "starting_structure": "a calculated one from the Alexandria database"}, "ground_state": {"method": "r²SCAN+rVV10", "program": "our DFT code", "energy_above_hull_meV_per_atom": 82, "magnetic_order": "antiferromagnetic"}, "notes_on_the_results": {"notes": ["Part of Bi 6p lies far down, among the s bands, which pull its lower mark down to −12.7 eV, and can pull its centre too, which comes out at −3.99 eV, so neither is given as a value.", "The highest energy at which Cs 5p holds most of the states is −6.88 eV, and the next band begins 2.15 eV above that."]}, "run_times": {"this_property": ["Our DFT code, r²SCAN+rVV10 single point with density of states (18 atoms, 36 k-points, 288-point k-mesh for the density of states, spin-polarised): 5.0 min on 16 vCPUs (Intel Xeon)."]}}